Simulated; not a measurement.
{"formula": "Y16Ru5In14", "space_group": "P2/m", "property": "relaxed structure and formation energy", "method": {"name": "r²SCAN", "program": "dft", "known_error": "On alloys and other crystals with few anions or none in our tests, it missed measured formation enthalpies by 0.05 eV per atom and volumes by 1.5% on average. Its competing phases and elements may have used any of our builds. Put on one zero, their energies agreed within 0.13 meV per atom in nine of ten, but about one magnetic run in fifty ended in another state."}, "notes": ["A learned potential took the relaxation's first steps, and DFT finished it. No distortion of lower symmetry was looked for, except any that an order of spins or orbitals brings, so the crystal may be unstable against one.", "The hull is built from a list of measured and predicted phases of these elements, in the same method. Most of those were relaxed by a learned potential and then loosely by DFT, which in a few left the potential's cell as it was.", "In our tests the cohesive energies of 22 transition metals missed by 0.4 eV per atom on average, and a compound carries its elements' errors in proportion.", "The states at the Fermi level are averaged over about 0.1 eV.", "A label such as Y1 counts that element's sites, in the structure's order.", "The formation energy is relative to hcp Y (ferromagnetic in r²SCAN, unlike the real metal; the moments lower that metal by about 40 meV per Y atom), hcp Ru and tetragonal In.", "Our list of phases has no other structure of this formula, so none was compared."], "caution": "Some of these results are doubtful; see the notes after them.", "values": {"formation_energy_eV_per_atom": -0.599, "energy_above_hull_meV_per_atom": 0, "cohesive_energy_eV_per_atom": 4.34, "band_gap_eV": 0.0, "states_at_fermi_level_per_eV_per_atom": 0.58, "unenhanced_sommerfeld_coefficient_mJ_per_K2_per_mol_of_atoms": 1.37, "density_g_per_cm3": 6.8, "volume_Å3_per_atom": 24.67, "magnetic_order": "ferromagnetic", "kind_of_order_is_decided_in_this_method": false, "net_moment_μB_per_formula_unit": 0.12, "dimensions_of_bonding": 3, "is_polar": false, "nearest_neighbours_Å": {"Ru–In": 2.81, "Y–Ru": 2.81, "In–In": 2.93}, "neighbours": {"Y1 and Y3": "2 Ru at 2.96 to 3.01 Å, 6 In at 3.25 to 3.46 Å and 5 Y at 3.31 to 3.71 Å", "Y2 and Y7": "2 Ru at 2.81 to 2.83 Å (78 to 79° apart), 6 In at 3.17 to 3.44 Å and 4 Y at 3.58 to 3.63 Å", "Y4, Y6 and Y8": "2 Ru at 2.84 to 2.89 Å, 8 In at 3.18 to 3.75 Å and 2 Y at 3.58 Å", "Y5": "2 Ru at 2.81 Å (79° apart), 6 In (2 at 3.23, 2 at 3.27 and 2 at 3.30 Å) and 6 Y at 3.58 to 3.85 Å", "Ru1": "8 Y (4 at 2.96 and 4 at 3.01 Å) [cube]", "Ru2": "6 Y (2 at 2.81, 2 at 2.83 and 2 at 2.84 Å) and 3 In (1 at 2.97, 1 at 2.99 and 1 at 3.22 Å)", "Ru3": "6 Y (2 at 2.81 and 4 at 2.89 Å) and 3 In (1 at 2.81, 1 at 3.00 and 1 at 3.07 Å)", "In1, In3 and In6": "3 In (1 at 3.05 to 3.12 and 2 at 3.58 Å), 1 Ru at 3.00 to 3.22 Å and 8 Y at 3.17 to 3.49 Å", "In2 and In7": "3 In (1 at 2.93 to 2.96 and 2 at 3.58 Å), 1 Ru at 2.97 to 2.99 Å and 8 Y at 3.20 to 3.75 Å", "In4": "3 In (1 at 3.05 and 2 at 3.58 Å) and 8 Y (2 at 3.25, 4 at 3.30 and 2 at 3.37 Å)", "In5": "1 Ru at 2.81 Å, 4 In (1 at 2.93, 1 at 2.96 and 2 at 3.58 Å) and 6 Y (2 at 3.18, 2 at 3.20 and 2 at 3.30 Å)"}, "shortest_distances_of_other_pairs_Å": {"Ru–Ru": 3.58}, "lowest_mixture_of_other_formulas": [{"formula": "Y8Ru3In7", "space_group": "Pmma", "share_of_atoms": 0.857, "formation_energy_eV_per_atom": -0.585, "structure_is_by_analogy": true}, {"formula": "YIn", "space_group": "Cmcm", "share_of_atoms": 0.095, "formation_energy_eV_per_atom": -0.621, "structure_is_by_analogy": true}, {"formula": "Y3In2", "space_group": "I4/mcm", "share_of_atoms": 0.048, "formation_energy_eV_per_atom": -0.592, "structure_is_by_analogy": true}], "energy_above_that_mixture_meV_per_atom": -10}, "structure": {"cell": {"a": 13.048, "b": 3.578, "c": 19.187, "beta": 105.45}, "sites": [["Y", "2m", 0.0207, 0, 0.1293], ["Y", "2m", 0.0475, 0, 0.4192], ["Y", "2m", 0.1858, 0, 0.0155], ["Y", "2m", 0.218, 0, 0.7241], ["Y", "2m", 0.2283, 0, 0.3043], ["Y", "2m", 0.3503, 0, 0.5105], ["Y", "2m", 0.3895, 0, 0.9207], ["Y", "2m", 0.4651, 0, 0.2258], ["Ru", "1b", 0, 0.5, 0], ["Ru", "2n", 0.2135, 0.5, 0.4141], ["Ru", "2n", 0.3799, 0.5, 0.8062], ["In", "2n", 0.0109, 0.5, 0.2746], ["In", "2n", 0.161, 0.5, 0.5566], ["In", "2n", 0.1848, 0.5, 0.8607], ["In", "2n", 0.2406, 0.5, 0.1623], ["In", "2n", 0.373, 0.5, 0.6584], ["In", "2n", 0.4071, 0.5, 0.0767], ["In", "2n", 0.4289, 0.5, 0.3894]], "relaxed_in": "r²SCAN", "before_relaxation": {"source": "a guess, made by putting other elements into another crystal's structure, and relaxing or resizing it with learned potentials", "space_group": "P2/m", "cell": {"a": 13.082, "b": 3.54, "c": 19.304, "beta": 105.43}, "sites": [["Y", "2m", 0.0238, 0, 0.129], ["Y", "2m", 0.046, 0, 0.4174], ["Y", "2m", 0.1836, 0, 0.0131], ["Y", "2m", 0.218, 0, 0.7248], ["Y", "2m", 0.2266, 0, 0.3018], ["Y", "2m", 0.3538, 0, 0.5082], ["Y", "2m", 0.3904, 0, 0.9193], ["Y", "2m", 0.4646, 0, 0.2235], ["Ru", "1b", 0, 0.5, 0], ["Ru", "2n", 0.2166, 0.5, 0.4141], ["Ru", "2n", 0.3788, 0.5, 0.8045], ["In", "2n", 0.0066, 0.5, 0.2722], ["In", "2n", 0.1625, 0.5, 0.5554], ["In", "2n", 0.1843, 0.5, 0.862], ["In", "2n", 0.2419, 0.5, 0.1615], ["In", "2n", 0.3734, 0.5, 0.6575], ["In", "2n", 0.4034, 0.5, 0.0726], ["In", "2n", 0.43, 0.5, 0.3864]]}}, "notes_on_the_results": {"notes": ["The YIn in the mixture lies 17 meV per atom below a measured form, which is in space group Pm-3m (COD 1539397).", "The relaxed crystal is itself among the listed phases, one built by analogy with a form of Dy₁₆Ru₅In₁₄.", "The magnetic order is undecided, since the lowest states are too close to rank with confidence. DFT often gives a metal weak moments that the real one lacks, so this one's may not be real."]}, "run_times": {"relaxation_and_ground_state": ["The learned potential PET-MAD, first guess at the structure, which DFT may not use (35 atoms): 19 s on 4 vCPUs (AMD EPYC).", "r²SCAN single point, 26 runs: from 19 s (35 atoms, 42 k-points, light settings) to 15 min (140 atoms, 15 k-points, spin-polarised, light settings) on 16 vCPUs, summing to 88 min.", "r²SCAN relaxation, 2 runs (35 atoms, 48 k-points, spin-polarised): 2.1 min (5 steps) and 8.0 min (8 steps) on 16 vCPUs (Intel Xeon).", "r²SCAN single point with band energies (35 atoms, 128 k-points, bands at 104 k-points, spin-polarised): 6.4 min on 16 vCPUs (Intel Xeon).", "Together these used 28 vCPU-hours."]}}